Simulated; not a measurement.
{"formula": "NaEu(C2O4)(SO3)·3H2O", "space_group": "P-1", "property": "surface energy and band edges", "of": {"face": "(1 1 0)", "termination": "O (out of OH2), with H at 0.69 Å, OS at 0.82 Å, O at 1.05 Å, 2 H (out of OH2) at 1.23 Å and H at 1.56 Å beneath it as cut"}, "method": {"name": "r²SCAN+rVV10 on a slab, with HSE06 for the band edges that are marked so", "program": "dft", "known_error": "Magnets with a gap are untested, and on ten faces of other crystals ionisation energies were on average 0.8 eV too low in r²SCAN and 0.4 eV off in HSE06, and up to 1.7 and 1.1 too low."}, "notes": ["The slab was started in the crystal's magnetic order, and no other was tried at the face.", "Its f electrons can settle in other orbitals than the crystal's, which isn't checked directly. In our tests that moved a metal's surface energy by about 0.1 J/m², and made an oxide's far too high.", "The band edges given are the crystal's own.", "The surface stress is rough: in our test on one face of a metal, it went from 0.8 to 1.9 N/m with the mesh and the thickness.", "The moments are sizes, for each element's outermost atoms, however deep those lie. Each is within a sphere whose radius is about 0.4 of its atom's shortest bond, so a change in that bond at the face changes the value by that alone.", "The cut isn't flat, but goes round some atoms.", "The cut breaks 2.5 Eu–O (2.36 Å) and 2.5 Na–O (2.38 Å) bonds per nm², besides 5.1 H···O (1.90 to 2.08 Å) hydrogen bonds, for the two new faces together.", "The slab's atoms weren't shaken in DFT, so any distortion that orders the orbitals at the face may have been missed. In our tests with a U on six faces whose ions have a choice of orbitals, shaking lowered two surface energies, by 12 and 23%.", "The slab is bare and stoichiometric. A learned potential (PET-OMat) chose its cut and starting positions, from which r²SCAN+rVV10 relaxed it, with its middle held. A reconstruction may have been missed.", "The remaining notes are on the crystal's structure and ground state.", "r²SCAN puts Eu's filled 4f levels too high, which narrows the gap of a compound of divalent Eu or closes it, and its volume can be 5% too small. It also binds trivalent Eu too weakly, by about 0.6 eV for each Eu atom beyond its usual error, in our test against measurement.", "Beside the open 4f shell of trivalent Ce, Eu or Yb, the gap in r²SCAN+rVV10 usually opens at the 4f levels, and was 4 to 8 times too narrow in our tests on five oxides.", "r²SCAN+rVV10 can choose the wrong magnetic order, or give one to a crystal that really has none."], "caution": "Some of these results are doubtful; see the notes after them.", "structure": {"cell": {"a": 6.279, "b": 8.388, "c": 9.484, "alpha": 89.16, "beta": 72.04, "gamma": 69.47}, "sites": [["Na", "2i", 0.2387, 0.4653, 0.0651], ["Eu", "2i", 0.3748, 0.1283, 0.3378], ["H", "2i", 0.0425, 0.2078, 0.9594], ["H", "2i", 0.1152, 0.7162, 0.8754], ["H", "2i", 0.0734, 0.0287, 0.7517], ["H", "2i", 0.1568, 0.1806, 0.7154], ["H", "2i", 0.4254, 0.6925, 0.1959], ["H", "2i", 0.4946, 0.4926, 0.7515], ["C", "2i", 0.0047, 0.4702, 0.5766], ["C", "2i", 0.4709, 0.9197, 0.0232], ["S", "2i", 0.2617, 0.7678, 0.55], ["O", "2i", 0.0028, 0.6977, 0.9648], ["O", "2i", 0.0054, 0.8847, 0.6348], ["O", "2i", 0.11, 0.42, 0.3129], ["O", "2i", 0.1284, 0.3157, 0.577], ["O", "2i", 0.1712, 0.0848, 0.778], ["O", "2i", 0.3746, 0.7029, 0.6727], ["O", "2i", 0.3888, 0.8929, 0.4837], ["O", "2i", 0.4055, 0.9065, 0.1604], ["O", "2i", 0.4711, 0.5711, 0.1667], ["O", "2i", 0.4935, 0.8152, 0.9215]], "relaxed_in": "r²SCAN+rVV10", "starting_structure": "a measured one from the Crystallography Open Database", "slab": {"atoms": 126, "thickness_A": 16.8, "surface_cell": {"a": 8.53, "b": 9.48, "gamma": 102.3}}}, "values": {"surface_energy_J_per_m2": 0.35, "ionisation_energy_eV": 6.09, "electron_affinity_eV": 5.97, "ionisation_energy_hse06_eV": 7.29, "electron_affinity_hse06_eV": 5.09, "work_function_eV": 5.34, "gap_at_face_eV": 0.0, "tensile_surface_stress_averaged_over_directions_N_per_m": -0.3, "outer_atoms_move_out_from_slab_middle_A": {"O": 0.23}, "moment_within_spheres_of_topmost_atoms_μB": {"Eu": 6.24}, "their_moment_within_spheres_in_the_crystal_μB": {"Eu": 6.01}}, "ground_state": {"method": "r²SCAN+rVV10", "program": "dft", "energy_above_hull_meV_per_atom": 64, "magnetic_order": "ferromagnetic", "kind_of_order_is_decided_in_this_method": false}, "notes_on_the_results": {"notes": ["Relaxing moves H atoms by up to 1.7 Å, so the values are of a face that has rearranged, and may no longer end as it was cut.", "The slab has next to no gap. That may be because its faces have states of their own, but also because its d or f electrons have filled other orbitals than in the crystal, so all its values are doubtful.", "In the slab's middle the Fermi level lies 0.6 eV above the crystal's gap. In a thick crystal, charge would pass between the face and the inside and bend the bands, so the ionisation energy and the affinity may be too high by about as much.", "HSE06 was run on a mesh that is coarse for a slab with no gap, so its band edges are less sure.", "HSE06 changes the step in potential across the face by 0.6 eV, far more than usual, so its band edges are less sure.", "The surface stress isn't converged with thickness: a thinner slab gives 0.0 N/m.", "The remaining notes are on the crystal's structure and ground state.", "Its Eu has a moment of about 6 μB, which marks it as trivalent, or nearly so. The real trivalent ion has no moment in its ground state, since its orbital moment, which is left out here, cancels its spin. r²SCAN+rVV10 also puts its one empty majority-spin 4f level at or just above the Fermi level, which closes any real gap or makes it far too narrow.", "The magnetic order is undecided, since the lowest states are too close to rank with confidence."]}, "run_times": {"this_property": ["The learned potential PET-OMat, first guess at the structure, which DFT may not use (42 atoms): 16 s on 4 vCPUs (AMD EPYC).", "The learned potential PET-OMat, screening and relaxations of candidate slabs, 4 runs: from 4.7 min (at most 96 atoms, 1 face) to 15 min (at most 200 atoms, 6 faces) on 16 vCPUs, summing to 38 min.", "r²SCAN+rVV10 relaxation in a fixed cell, 11 runs (spin-polarised, cell with vacuum): from 2.0 min (84 atoms, 30 k-points, 2 steps) to 9.7 min (126 atoms, 20 k-points, 10 steps) on 16 vCPUs (AMD EPYC), summing to 53 min.", "r²SCAN+rVV10 single point, 14 runs (spin-polarised): from 41 s (42 atoms, 90 k-points) to 7.0 min (126 atoms, 63 k-points, cell with vacuum) on 16 vCPUs (AMD EPYC), summing to 47 min.", "r²SCAN+rVV10 single point with band energies, 5 runs (spin-polarised): from 17 s (42 atoms, 18 k-points, bands at 1 k-point) to 8.7 min (126 atoms, 42 k-points, bands at 17 k-points, cell with vacuum) on 16 vCPUs (AMD EPYC), summing to 26 min.", "HSE06 single point with band energies (42 atoms, 18 k-points, bands at 3 k-points, spin-polarised): 80 s on 16 vCPUs (AMD EPYC).", "HSE06 single point, 2 runs (84 atoms, spin-polarised, cell with vacuum): 12 min (8 k-points) and 14 min (9 k-points) on 16 vCPUs (AMD EPYC).", "HSE06 single point, unfinished (84 atoms, 12 k-points, spin-polarised, cell with vacuum): 19 h on 16 vCPUs (AMD EPYC).", "Together these used 351 vCPU-hours.", "These runs were for 4 cuts of its faces together."]}}